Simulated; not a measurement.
{"formula": "Mg2Ni3Ga", "space_group": "R-3m", "property": "surface energy and work function", "of": {"face": "(1 0 -1 1)", "terminations": ["half a plane of Mg, with Ni at 0.50 Å beneath it as cut", "half a plane of Mg, with Ni2Ga at 1.52 Å beneath it as cut"]}, "method": {"name": "r²SCAN on a slab", "program": "dft", "known_error": "In our r²SCAN tests, work functions were 0.2 eV too low on average and up to 0.7 (37 faces of 16 crystals), and five elements' mean surface energies within 21% of measurement; compounds' are untested."}, "notes": ["The slab has no spin, so any moment that Ni would take up at the face is left out.", "The surface stress is rough: in our test on one face of a metal, it went from 0.8 to 1.9 N/m with the mesh and the thickness.", "The cut leaves half of one plane on each side, and a face that ends in a whole plane can have very different values.", "The cut breaks 32.2 Mg–Ni (2.79 to 2.86 Å), 12.4 Mg–Ga (2.91 Å), 9.9 Mg–Mg (2.81 to 3.03 Å), 9.9 Ni–Ni (2.49 Å) and 5.0 Ni–Ga (2.38 Å) bonds per nm², for the two new faces together.", "The slab's two sides differ, so its energy and stress are their means, and any pair of numbers is in the order of the terminations.", "The slab is bare and stoichiometric. A learned potential (PET-OMat) chose its cut and starting positions, from which r²SCAN relaxed it, with its middle held. A reconstruction may have been missed, and no other thickness was tried."], "structure": {"cell": {"a": 4.971, "c": 11.385}, "sites": [["Mg", "6c", 0, 0, 0.3766], ["Ni", "9d", 0.5, 0, 0.5], ["Ga", "3a", 0, 0, 0]], "relaxed_in": "r²SCAN", "starting_structure": "a calculated one from the Open Quantum Materials Database", "slab": {"atoms": 48, "thickness_A": 16.1, "surface_cell": {"a": 4.76, "b": 8.49, "gamma": 92.9}}}, "values": {"mean_surface_energy_J_per_m2": 1.71, "work_function_eV": [3.94, 3.69], "mean_tensile_surface_stress_averaged_over_directions_N_per_m": 0.9, "outer_atoms_move_out_from_slab_middle_A": [{"Mg": -0.07}, {"Mg": -0.26}]}, "ground_state": {"method": "r²SCAN", "program": "dft", "energy_above_hull_meV_per_atom": 0, "magnetic_order": "none"}, "notes_on_the_results": {"notes": ["Another cut of this face gives 1.7 J/m², as the mean of its two sides.", "Another cut of this face gives 1.76 J/m²."]}, "run_times": {"this_property": ["The learned potential PET-OMat, first guess at the structure, which DFT may not use (6 atoms): 11 s on 4 vCPUs (AMD EPYC).", "The learned potential PET-OMat, screening and relaxations of candidate slabs, 3 runs (at most 112 atoms): from 42 s (1 face) to 2.3 min (12 faces) on 16 vCPUs (AMD EPYC), summing to 4.3 min.", "r²SCAN relaxation in a fixed cell, 7 runs (cell with vacuum, 4 steps): from 25 s (24 atoms, 64 k-points) to 6.9 min (48 atoms, 40 k-points) on 16 vCPUs (Intel Xeon), summing to 15 min.", "r²SCAN single point, 10 runs: from 36 s (24 atoms, 121 k-points, cell with vacuum) to 4.0 min (48 atoms, 84 k-points, cell with vacuum) on 16 vCPUs (Intel Xeon), summing to 20 min.", "r²SCAN single point, 3 runs (6 atoms): from 46 s (2,448 k-points) to 99 s (2,508 k-points) on 4 vCPUs (Intel Xeon), summing to 3.3 min.", "Together these used 11 vCPU-hours.", "These runs were for 7 cuts of its faces together."]}}